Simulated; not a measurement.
{"step": "cod* + O* → cyclo[CH2CH2CHCHCH2CHCHCH]* + OH*", "abbreviations": {"cod": "1,5-cyclooctadiene, C8H12"}, "face": "Cu(111)", "about": "Part of a network of reactions for the thermal atomic layer deposition of Cu on itself. The slab was cut from the crystal at rev-vdW-DF2's lattice (a = 3.608 Å), and is 6.2 Å thick, with its lowest 50% of atoms held. In rev-vdW-DF2's tests of this slab with Cl, CO and an adatom, a finer k-mesh than the energies' moved an energy of adsorption by up to 0.02 eV (1.4%), a wider cell (where the site was the same) by 0.03 eV (2.2%), and more held layers by 0.04 eV (3.0%), where the percentages are of those energies' mean size.", "method": "Plane-wave PAW DFT in our DFT code. rev-vdW-DF2 made the structures and vibrations, from starts that learned potentials proposed, and r²SCAN+rVV10, optB88-vdW and RPBE are single points on those structures. optB88-vdW is close kin to rev-vdW-DF2, so their agreement shows little, and RPBE has no dispersion, so it binds large fragments too weakly. A star marks what is adsorbed. Each fragment is alone in its cell on a clean face, where a film that grows is crowded and rough. Energies are electronic, with no zero-point energy unless they say so. The slab is Cu64, with its lowest 32 atoms held, in a cell of 0.90 nm² by 25 Å, with a dipole correction. Its k-mesh is 2×2 shifted for structures and 4×4 shifted for energies, which are extrapolated from a Gaussian smearing of 0.2 eV. Each energy had a search for lower electronic states. rev-vdW-DF2's also tested for a magnet, and the other methods have spin only where it found one. Wavenumbers are with the slab held still, so by the reduced mass the stretch of a bond to one of its atoms is too low, by up to about half where that atom is much the lighter. Reactants and products are each at their lowest found, and apart, from runs that aren't among those timed here. Atoms count as bonded within 1.22 times the sum of their covalent radii plus 0.1 Å, and hollows of different stacking aren't told apart.", "search": "The learned potential PET-MAD began 18 scans and 40 guesses with the bonds half made, and refined the lowest, which it also tried at 24 other places. Another learned potential climbed from 32 copies of the lowest tops. DFT tried 4 of the lowest paths, and a lower one may exist. Moves between sites and conformers are taken to be faster than the step. One calculator jumped between all these structures, which is the likely cause of any warning on its trajectory's energy.", "known_errors": ["Against 15 barriers of small molecules on Ru, Rh, Ir and NiAl, derived from measurements (three are those of functionals that match molecular beams, one of them RPBE), the mean absolute error was 0.41 eV (46% of the mean size) in rev-vdW-DF2, 0.50 (55%) in r²SCAN+rVV10, 0.35 (39%) in optB88-vdW and 0.16 (18%) in RPBE. On average rev-vdW-DF2 put the 7 from the gas 0.56 eV (77%) too low, the 5 splittings on the surface 0.29 eV (31%) too low and the 3 recombinations 0.28 eV (22%) too high. In rev-vdW-DF2, 29 differences between them of over 0.2 eV (0.87 on average) were 58% off, and 86% had the right sign. So rev-vdW-DF2 missed our pass mark (0.2 eV and 25%, with differences under 50% off and 85% right in sign). RPBE met it. Trends between faces are barely tested. No measured case had a halogen, a precursor or a large ligand, or was on Mo or a silicide.", "A random 162 steps were searched again on PET-MAD alone, about three times as hard and from another seed. In rev-vdW-DF2 its top was over 0.1 eV lower (about 14% of a typical barrier) in 24, and that much higher in 11. Only 10 of the lower ones were converged saddles that lead to the products, and those were at most 0.5 eV lower.", "As a test of the program alone, VASP made r²SCAN+rVV10 single points on the same structures for 1099 steps of smaller fragments without spin. Its barriers differed from our DFT code's by a mean 0.004 eV (0.6% of their mean size), and by at most 0.03."], "outcome": "The top is a saddle that was converged on DFT's forces, with a negative curvature along its mode. DFT relaxations from its two sides gave the structures before and after it. Those could stop at 0.05 eV/Å, so either may be a shelf and no true minimum.", "top_above_the_reactants_eV": {"rev-vdW-DF2": 0.58, "r²SCAN+rVV10": 0.57, "optB88-vdW": 0.64, "RPBE": 0.9, "range": "0.33 eV, 49% of their mean size (0.07 eV without RPBE)"}, "reaction_energy_eV": {"rev-vdW-DF2": -0.15, "r²SCAN+rVV10": -0.3, "optB88-vdW": -0.03, "RPBE": 0.12, "range": "0.42 eV, 280% of their mean size (0.27 eV without RPBE)", "signs": "differ, but only by RPBE's"}, "rates": {"about": "By transition-state theory, at kT/h over the highest in free energy of the top and the two sides, with no tunnelling, diffusion or count of equivalent paths. Where two fragments meet, a constant is per site, and is to be multiplied by both coverages. The adsorbate's atoms vibrate harmonically on a rigid slab, with imaginary modes and those under 50 cm⁻¹ raised to that, which understates the entropy of what is loosely bound.", "°C": [200, 300, 400], "forward": {"rev-vdW-DF2_zero_point_change_to_the_top_eV": -0.17, "rev-vdW-DF2_prefactor_over_the_top_at_300_°C_per_s": "8.2e+11", "log10_rate_constant_per_s": {"rev-vdW-DF2": [7.5, 8.3, 8.9], "r²SCAN+rVV10": [7.6, 8.4, 8.9], "optB88-vdW": [6.8, 7.7, 8.4], "RPBE": [4.1, 5.5, 6.5], "range": [3.5, 2.9, 2.4], "range_without_RPBE": [0.8, 0.7, 0.5]}}, "backward": {"rev-vdW-DF2_zero_point_change_to_the_top_eV": -0.12, "rev-vdW-DF2_prefactor_over_the_top_at_300_°C_per_s": "2.3e+12", "log10_rate_constant_per_s": {"rev-vdW-DF2": [6.0, 7.1, 7.9], "r²SCAN+rVV10": [4.4, 5.8, 6.7], "optB88-vdW": [6.5, 7.5, 8.2], "RPBE": [5.4, 6.6, 7.5], "range": [2.1, 1.7, 1.5], "range_without_RPBE": [2.1, 1.7, 1.5]}}}, "in_rev-vdW-DF2": {"apart": {"cod*": "no bond to the slab", "O*": "O to 3 Cu", "cyclo[CH2CH2CHCHCH2CHCHCH]*": "C to 1 Cu (×2)", "OH*": "O to 3 Cu"}, "along_the_path": {"before": {"eV_against_the_top_on_the_structures_mesh": -0.59, "parting_C15–H17_Å": 1.11, "forming_H17–O21_Å": 2.16, "bonded": "O to 3 Cu"}, "top": {"eV_against_the_top_on_the_structures_mesh": 0.0, "parting_C15–H17_Å": 1.37, "forming_H17–O21_Å": 1.23, "bonded": "C to 1 Cu; O to 3 Cu"}, "after": {"eV_against_the_top_on_the_structures_mesh": -0.29, "parting_C15–H17_Å": 2.07, "forming_H17–O21_Å": 0.99, "bonded": "C to 1 Cu; O to 3 Cu"}}, "at_the_top": {"bonds_to_the_slab_Å": {"C11–Cu(s)": [2.26], "O21–Cu(s)": [1.95, 1.96, 1.97]}, "own_bonds_Å": {"C1–C3": 1.34, "C3–C5": 1.5, "C5–C8": 1.53, "C8–C11": 1.52, "C11–C13": 1.41, "C13–C15": 1.42, "C15–H17": 1.37, "C1–C18": 1.51, "C15–C18": 1.53, "H17–O21": 1.23}, "bader_charge_e": -0.84, "bader_charges_e": {"C1": -0.04, "C3": -0.07, "C5": 0.04, "C8": 0.06, "C11": -0.13, "C13": -0.05, "C15": -0.13, "C18": 0.06, "O21": -1.04}, "work_function_eV": {"clean": 5.02, "with_it": 4.1}, "d_band_centre_of_the_bonded_atoms_when_clean_eV": -2.44, "largest_move_of_a_slab_atom_Å": 0.25, "wavenumbers_cm-1": "1240i 49 57 81 94 124 163 185 254 262 281 290 316 350 410 493 510 607 632 676 694 743 775 822 850 860 887 947 953 968 997 1021 1050 1120 1153 1179 1187 1218 1229 1236 1254 1281 1305 1329 1348 1376 1385 1395 1419 1451 1504 1641 2793 2895 2898 2925 2929 2943 2957 2963 2974 2983 3017", "structure_Å": "C1 0.00 0.00 3.25; H2 -0.81 0.66 2.91; C3 -0.07 -1.29 2.86; H4 -0.97 -1.58 2.31; C5 0.88 -2.42 3.12; H6 0.83 -3.09 2.24; H7 0.50 -3.03 3.96; C8 2.36 -2.11 3.38; H9 2.48 -1.74 4.42; H10 2.90 -3.07 3.34; C11 3.11 -1.14 2.47; H12 4.10 -1.54 2.17; C13 3.16 0.24 2.68; H14 4.07 0.73 2.27; C15 2.27 1.14 3.33; H16 2.79 2.00 3.77; H17 1.79 1.86 2.27; C18 1.05 0.65 4.10; H19 1.35 -0.02 4.92; H20 0.60 1.53 4.59; O21 1.40 2.43 1.25; Cu(s) 2.68 -1.22 0.25; Cu(s) 1.35 0.93 -0.01; Cu(s) 0.02 3.24 0.09; Cu(s) 2.72 3.25 0.06"}}, "run_times": ["a search for a fragment's poses with the learned potential PET-MAD (84 atoms): 725 s on 16 vCPUs (AMD EPYC).", "a search for a step's saddles with the learned potential PET-MAD (85 atoms): 1,009 s on 16 vCPUs (Intel Xeon).", "rev-vdW-DF2 search for a saddle and its ends in our DFT code, with the learned potential PET-MAD choosing the steps, 2 runs (85 atoms): 373 to 1,252 s each on 16 vCPUs (Intel Xeon).", "rev-vdW-DF2 relaxation of a slab in our DFT code (64 atoms): 33 s on 16 vCPUs (AMD EPYC).", "rev-vdW-DF2 single point on a slab in our DFT code, with a search for lower electronic states, 3 runs (64 to 85 atoms): 22 to 952 s each on 16 vCPUs (AMD EPYC, Intel Xeon).", "r²SCAN+rVV10 single point on a slab in our DFT code, with a search for lower electronic states, 2 runs (64 to 85 atoms): 210 to 255 s each on 16 vCPUs (AMD EPYC).", "optB88-vdW single point on a slab in our DFT code, with a search for lower electronic states, 2 runs (64 to 85 atoms): 73 to 107 s each on 16 vCPUs (AMD EPYC, Intel Xeon).", "RPBE single point on a slab in our DFT code, with a search for lower electronic states, 2 runs (64 to 85 atoms): 50 to 118 s each on 16 vCPUs (AMD EPYC, Intel Xeon).", "searches for saddles and their ends with a learned potential, and not DFT (85 atoms): 20 s on one shared H100.", "rev-vdW-DF2 force constants of an adsorbate by finite differences in our DFT code, 4 runs (85 atoms): 436 to 826 s each on 16 vCPUs (AMD EPYC, Intel Xeon)."]}